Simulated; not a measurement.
{"formula": "Rb2TlCl3", "space_group": "Immm", "property": "refractive index and optical absorption", "method": {"name": "r²SCAN with spin–orbit coupling, by independent particles, with the shift that would give HSE06's gap without the coupling, and without excitons, local fields or phonons", "program": "dft", "known_error": "In our tests it missed 15 measured gaps of compounds of Tl, Pb or Bi by 0.4 eV on average, mostly too low, and eight refractive indices were 4% too high."}, "notes": ["Each transition is smeared by 0.1 eV, which limits how well an onset is placed.", "In our tests on five halides of Tl or Pb, HSE06's gap with the coupling was 0.4 to 1.0 eV narrower than the measured one.", "The remaining notes are on the crystal's structure and ground state.", "Without spin–orbit coupling, the gap in r²SCAN+rVV10 of a halide of Tl or Pb is typically about 10% too narrow.", "With spin–orbit coupling a gap in r²SCAN+rVV10 is usually too narrow, so it needn't be nearer the real one than the gap without."], "values": {"refractive_index_at_long_wavelengths": 1.73, "electronic_permittivity": 3.0, "refractive_index_at_589_nm": 1.77, "refractive_index_at_589_nm_by_polarisation": {"along a": 1.76, "along b": 1.8, "along c": 1.76}, "birefringence_at_long_wavelengths": 0.026, "birefringence_at_589_nm": 0.036, "abbe_number": 24, "onset_of_direct_absorption_at_1_per_μm_eV": 4.5, "onset_above_band_gap_eV": 0.08, "onset_of_direct_absorption_at_10_per_μm_eV": 4.52, "direct_absorption_at_589_nm_per_μm": 0, "efficiency_of_an_ideal_solar_cell_0.5_μm_thick_by_direct_absorption_percent": 0.0}, "structure": {"cell": {"a": 4.584, "b": 6.475, "c": 13.748}, "sites": [["Rb", "4i", 0, 0, 0.3336], ["Tl", "2a", 0, 0, 0], ["Cl", "2d", 0.5, 0, 0.5], ["Cl", "4j", 0.5, 0, 0.1638]], "relaxed_in": "r²SCAN+rVV10", "starting_structure": "a calculated one from the Open Quantum Materials Database"}, "ground_state": {"method": "r²SCAN+rVV10", "program": "dft", "energy_above_hull_meV_per_atom": 16, "magnetic_order": "none"}, "notes_on_the_results": {"notes": ["Every transition is moved up by 0.52 eV, which without the coupling would make the least direct gap 4.99 eV, as in HSE06. The coupling narrows r²SCAN's least direct gap by 0.49 eV, to 3.98 eV, which the shift makes 4.50 eV. It narrows r²SCAN's band gap by 0.49 eV, and the same change turns the 4.91 eV in HSE06 into 4.42 eV.", "All polarisations reach 1 per μm together, at 4.50 eV.", "Up to 12 eV, the mean ε₂, smoothed by 0.1 eV, has 6 peaks, of which the lowest in energy and the most prominent are 1.9 at 4.7 eV, 2.9 at 6.0 eV, 2.9 at 9.9 eV and 2.8 at 11.6 eV.", "Without the coupling, by the same functional and shift, absorption would reach 1 per μm at 4.99 eV, which is 0.08 eV above its band gap of 4.91 eV; the spread between polarisations would be 0.14 eV; the index at 589 nm would be 1.76; the Abbe number would be 27.1; a film's efficiency would be 0.0%."]}, "run_times": {"this_property": ["r²SCAN single point, 2 runs (6 atoms): 4 s (48 k-points) and 6 s (192 k-points) on 4 vCPUs (Intel Xeon).", "r²SCAN single point with band energies, 3 runs (6 atoms, 48 k-points): from 4 s (bands at 11 k-points) to 14 s (bands at 79 k-points) on 4 vCPUs, summing to 24 s.", "HSE06 single point with band energies (6 atoms, 32 k-points, bands at 4 k-points): 6 s on 16 vCPUs (Intel Xeon).", "r²SCAN+SOC single point with band energies (6 atoms, 48 k-points, with a search for the band edges over many further k-points): 7 s on 16 vCPUs (Intel Xeon).", "r²SCAN+SOC single point with independent-particle optics (6 atoms, 72 k-points, 4,608-point k-mesh for the optics, 124 bands): 4.7 min on 16 vCPUs (Intel Xeon).", "r²SCAN single point with independent-particle optics (6 atoms, 72 k-points, 4,608-point k-mesh for the optics, 62 bands): 18 s on 16 vCPUs (AMD EPYC).", "r²SCAN single point with independent-particle optics (6 atoms, 72 k-points, 62 bands, k·p interpolation between the k-points): 15 s on 4 vCPUs (AMD EPYC).", "Together these used 87 vCPU-minutes."]}}